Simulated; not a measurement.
{"material": "amorphous Hf₀.₈In₀.₂O₁.₉ on GaN", "family": "amorphous insulators on GaN and silicon carbide", "design": {"channel": "GaN", "host": "Hf", "guest": "In", "share": 0.2, "nitrogen": 0}, "what": "one cell of amorphous Hf₀.₈In₀.₂O₁.₉", "formula": "Hf32In8O76", "method": "Quenched from the melt with the learned potential PET-MAD, which also gave the vibrations, and relaxed with its cell in r²SCAN (our DFT code). The gap with vibrations is from one snapshot, so its difference from the gap at rest is noisy. A gap is at Γ. It passes over one filled level for every 20 anions, and up to as many empty ones that are spread over fewer than ten atoms. The optical permittivity is from r²SCAN in VASP.", "check_against_measurements": {"summary": "Barriers for holes were compared with 18 photoemission values from three groups, mostly of simple oxides on GaN. A change of insulator within one group's values was 0.63 eV off, against 1.03 eV for predicting no change, but among the metal oxides alone it was hardly better than predicting no change. Barriers for electrons failed the same check (1.6 eV off, no better than no change), and oxynitrides, the interface's own dipole and the other properties are unchecked.", "properties": {"barrier for holes": {"bar": "missed, with an error in a change of 0.63 eV, where 0.5 was allowed and predicting no change gives 1.03", "least_change_taken_as_resolved": "0.65 eV"}}, "failed": {"barrier for electrons": "an error in a change of 1.63 eV, against a bar of 0.50 and 1.60 for predicting no change"}}, "known_limit": "Against 12 measured cases on GaN and SiC, ten of this method's conduction edges were within about 0.8 eV, as often high as low. MgO's was about 3 eV too low, and that of an oxide of Al and Ti 1.5 eV too high. So a change in the barrier for electrons between insulators was no better than predicting none.", "caveats": ["By our own rule, a cell is partly crystallised if its cations' strongest Bragg peak is over half a perfect crystal's. Glassy ones have 0.15 to 0.4 of it, and some lie between.", "The hybrid's gaps of these glasses can miss those of real films by about 2 eV either way. Silica's is 9.9 eV against a measured 8.9 (Afanas'ev and Stesmans, 2000), and MgO's barriers on GaN are 2.3 eV for holes and 0.1 for electrons, against a measured 1.2 and 2.8 (Supardan and colleagues, 2019)."], "quench_ps": 13.8, "partly_crystallised": false, "density_g_cm3": 8.779, "optical_permittivity_zz": 4.167, "gap_ev": {"r2scan": 3.457, "hse06": 4.507, "dielectric_dependent_pbe0": 5.159, "dielectric_dependent_pbe0_with_vibrations": 4.999}, "cations": {"Hf": {"anions_around": 6.531, "median_bond_angstrom": 2.116}, "In": {"anions_around": 5.25, "median_bond_angstrom": 2.14}}, "largest_force_left_ev_angstrom": 0.034, "structure_from_learned_potential": {"lattice_angstrom": [[11.414, 0.0, 0.0], [0.0, 11.414, 0.0], [0.0, 0.0, 11.414]], "sites_fractional": [["Hf", 0.5744, 0.8014, 0.9705], ["O", 0.8797, 0.0893, 0.9246], ["O", 0.3576, 0.5822, 0.5217], ["O", 0.1588, 0.521, 0.1642], ["O", 0.4743, 0.0653, 0.305], ["O", 0.8453, 0.7516, 0.2364], ["Hf", 0.5176, 0.2561, 0.0021], ["Hf", 0.4703, 0.7157, 0.4851], ["O", 0.8233, 0.2331, 0.5132], ["In", 0.6713, 0.5141, 0.0318], ["O", 0.1038, 0.5747, 0.3949], ["O", 0.9634, 0.9797, 0.7177], ["In", 0.1876, 0.2478, 0.9988], ["In", 0.5909, 0.0025, 0.1758], ["O", 0.1376, 0.7595, 0.2334], ["O", 0.2215, 0.6357, 0.8156], ["O", 0.9704, 0.653, 0.0743], ["In", 0.1703, 0.7949, 0.4115], ["O", 0.497, 0.845, 0.1324], ["O", 0.1137, 0.9338, 0.5275], ["Hf", 0.2248, 0.4541, 0.7809], ["Hf", 0.9941, 0.656, 0.257], ["O", 0.73, 0.0952, 0.7257], ["O", 0.8275, 0.252, 0.2242], ["Hf", 0.3255, 0.4914, 0.1029], ["Hf", 0.333, 0.1823, 0.725], ["O", 0.6177, 0.7896, 0.3874], ["O", 0.0564, 0.1642, 0.5622], ["O", 0.717, 0.9209, 0.0486], ["O", 0.268, 0.9263, 0.0874], ["O", 0.5416, 0.5817, 0.3775], ["O", 0.4248, 0.176, 0.8745], ["O", 0.8663, 0.5739, 0.3986], ["O", 0.3542, 0.3136, 0.0604], ["Hf", 0.0132, 0.9694, 0.9062], ["Hf", 0.22, 0.9044, 0.6756], ["O", 0.4431, 0.1001, 0.089], ["O", 0.5624, 0.667, 0.6438], ["O", 0.7069, 0.6911, 0.0369], ["Hf", 0.0397, 0.3391, 0.5703], ["Hf", 0.3286, 0.7969, 0.188], ["O", 0.983, 0.7618, 0.4328], ["In", 0.8491, 0.2385, 0.0402], ["O", 0.8971, 0.702, 0.6704], ["O", 0.1356, 0.8641, 0.8259], ["O", 0.3041, 0.3454, 0.6537], ["Hf", 0.5524, 0.427, 0.2867], ["Hf", 0.7097, 0.0306, 0.8852], ["O", 0.3488, 0.7936, 0.6456], ["O", 0.1988, 0.4538, 0.9651], ["Hf", 0.3697, 0.9964, 0.9516], ["Hf", 0.1572, 0.0853, 0.4367], ["Hf", 0.8557, 0.4259, 0.7767], ["In", 0.7127, 0.6549, 0.3239], ["O", 0.2023, 0.2729, 0.82], ["Hf", 0.6762, 0.9404, 0.4624], ["O", 0.861, 0.0058, 0.5034], ["O", 0.9648, 0.4739, 0.2151], ["Hf", 0.8524, 0.7979, 0.0644], ["Hf", 0.0272, 0.4854, 0.0321], ["Hf", 0.9975, 0.6048, 0.5441], ["O", 0.1942, 0.3608, 0.4651], ["Hf", 0.6358, 0.2817, 0.5514], ["O", 0.479, 0.3072, 0.4073], ["O", 0.717, 0.4941, 0.2165], ["O", 0.7565, 0.8329, 0.5803], ["O", 0.3266, 0.4108, 0.2736], ["O", 0.9855, 0.9301, 0.0865], ["O", 0.1368, 0.0703, 0.9836], ["O", 0.5776, 0.4005, 0.9155], ["O", 0.9228, 0.8091, 0.9001], ["O", 0.9921, 0.3476, 0.3986], ["O", 0.5458, 0.2788, 0.1823], ["O", 0.1161, 0.4908, 0.6406], ["O", 0.7291, 0.997, 0.2982], ["O", 0.9469, 0.2781, 0.7286], ["Hf", 0.7147, 0.7261, 0.7161], ["O", 0.7033, 0.351, 0.7091], ["O", 0.5249, 0.4205, 0.5998], ["In", 0.0476, 0.6994, 0.8092], ["In", 0.8539, 0.1218, 0.3527], ["O", 0.3961, 0.5074, 0.7865], ["O", 0.5421, 0.9803, 0.9219], ["O", 0.9981, 0.5235, 0.8537], ["O", 0.4799, 0.1903, 0.6239], ["O", 0.9051, 0.4644, 0.6048], ["O", 0.2892, 0.0196, 0.7963], ["O", 0.289, 0.0564, 0.5847], ["O", 0.3464, 0.7667, 0.3661], ["O", 0.8263, 0.4135, 0.969], ["O", 0.6918, 0.851, 0.8301], ["O", 0.3355, 0.6636, 0.0883], ["O", 0.0209, 0.3068, 0.0445], ["O", 0.2119, 0.174, 0.1775], ["Hf", 0.1274, 0.0128, 0.1671], ["Hf", 0.1342, 0.4241, 0.3123], ["O", 0.6277, 0.1134, 0.4818], ["O", 0.6768, 0.1709, 0.9972], ["O", 0.3039, 0.1693, 0.3965], ["O", 0.5486, 0.6546, 0.8673], ["Hf", 0.3824, 0.2068, 0.2365], ["O", 0.7393, 0.5631, 0.7821], ["Hf", 0.8816, 0.1294, 0.6498], ["Hf", 0.4466, 0.0828, 0.4821], ["Hf", 0.5743, 0.4846, 0.7549], ["Hf", 0.3854, 0.6904, 0.7864], ["O", 0.5041, 0.9189, 0.5168], ["O", 0.6852, 0.3827, 0.4094], ["O", 0.1011, 0.7439, 0.6227], ["O", 0.0277, 0.0859, 0.3091], ["Hf", 0.9419, 0.8616, 0.5795], ["O", 0.2152, 0.9592, 0.3165], ["O", 0.3978, 0.8206, 0.904], ["Hf", 0.8383, 0.4013, 0.3261], ["Hf", 0.3659, 0.4138, 0.5047], ["O", 0.5048, 0.5033, 0.1277]]}, "structure_after_r2scan": {"lattice_angstrom": [[11.166, -0.288, 0.194], [-0.288, 11.611, -0.278], [0.194, -0.278, 11.465]], "sites_fractional": [["Hf", 0.5352, 0.7732, 0.9759], ["O", 0.8813, 0.0744, 0.9412], ["O", 0.3728, 0.5882, 0.5571], ["O", 0.2396, 0.5888, 0.2042], ["O", 0.4752, 0.0853, 0.2879], ["O", 0.8365, 0.7471, 0.2348], ["Hf", 0.5117, 0.2524, 0.9846], ["Hf", 0.4665, 0.7277, 0.4774], ["O", 0.8247, 0.2247, 0.5194], ["In", 0.6907, 0.5164, 0.0465], ["O", 0.1075, 0.6112, 0.4008], ["O", 0.9869, 0.9897, 0.7263], ["In", 0.2017, 0.2321, 0.016], ["In", 0.5936, 0.9748, 0.1926], ["O", 0.1204, 0.7848, 0.2317], ["O", 0.2291, 0.6299, 0.8114], ["O", 0.9651, 0.646, 0.0752], ["In", 0.1702, 0.7969, 0.4143], ["O", 0.4968, 0.8192, 0.1578], ["O", 0.1111, 0.9284, 0.5335], ["Hf", 0.1978, 0.4514, 0.7911], ["Hf", 0.9879, 0.6655, 0.2594], ["O", 0.7437, 0.0747, 0.7503], ["O", 0.8424, 0.2422, 0.2287], ["Hf", 0.3421, 0.4993, 0.0831], ["Hf", 0.3313, 0.1995, 0.7238], ["O", 0.6339, 0.7909, 0.4107], ["O", 0.0543, 0.1714, 0.5508], ["O", 0.7334, 0.925, 0.0689], ["O", 0.2717, 0.8911, 0.0881], ["O", 0.5494, 0.5828, 0.3827], ["O", 0.4762, 0.263, 0.8062], ["O", 0.8707, 0.5679, 0.3974], ["O", 0.3627, 0.3473, 0.0039], ["Hf", 0.0154, 0.9654, 0.9108], ["Hf", 0.2193, 0.9131, 0.6763], ["O", 0.3842, 0.1275, 0.0125], ["O", 0.5515, 0.7157, 0.6337], ["O", 0.6942, 0.6885, 0.0246], ["Hf", 0.063, 0.3465, 0.5615], ["Hf", 0.3199, 0.7575, 0.1812], ["O", 0.9665, 0.7675, 0.4434], ["In", 0.851, 0.2295, 0.0421], ["O", 0.866, 0.69, 0.6523], ["O", 0.1637, 0.8715, 0.8435], ["O", 0.2383, 0.3276, 0.6424], ["Hf", 0.563, 0.4301, 0.2842], ["Hf", 0.7023, 0.0121, 0.9084], ["O", 0.3296, 0.7984, 0.6212], ["O", 0.1834, 0.4798, 0.9779], ["Hf", 0.3391, 0.9667, 0.9414], ["Hf", 0.1534, 0.0742, 0.4405], ["Hf", 0.8549, 0.4248, 0.7669], ["In", 0.7214, 0.654, 0.3471], ["O", 0.2108, 0.2725, 0.8396], ["Hf", 0.6748, 0.9441, 0.4928], ["O", 0.8646, 0.0051, 0.518], ["O", 0.9997, 0.4841, 0.2127], ["Hf", 0.8458, 0.792, 0.0637], ["Hf", 0.0089, 0.4766, 0.0249], ["Hf", 0.9892, 0.6067, 0.5503], ["O", 0.2158, 0.4071, 0.4539], ["Hf", 0.6479, 0.2831, 0.5559], ["O", 0.434, 0.3553, 0.3785], ["O", 0.7414, 0.4859, 0.2173], ["O", 0.7461, 0.8536, 0.6205], ["O", 0.2733, 0.3725, 0.2075], ["O", 0.9881, 0.9155, 0.0852], ["O", 0.153, 0.0495, 0.9898], ["O", 0.5944, 0.4078, 0.9407], ["O", 0.9246, 0.8014, 0.8946], ["O", 0.0099, 0.3624, 0.3934], ["O", 0.5236, 0.2891, 0.1681], ["O", 0.1121, 0.5063, 0.6436], ["O", 0.7205, 0.9961, 0.3257], ["O", 0.9603, 0.2863, 0.7271], ["Hf", 0.6952, 0.716, 0.7281], ["O", 0.7056, 0.3259, 0.7193], ["O", 0.5567, 0.4321, 0.5981], ["In", 0.0643, 0.7009, 0.8236], ["In", 0.8607, 0.1156, 0.3607], ["O", 0.3789, 0.479, 0.7521], ["O", 0.5261, 0.9607, 0.9816], ["O", 0.0028, 0.521, 0.8482], ["O", 0.4494, 0.2366, 0.5768], ["O", 0.904, 0.4542, 0.5972], ["O", 0.3146, 0.0375, 0.7865], ["O", 0.2876, 0.0585, 0.5806], ["O", 0.3418, 0.7495, 0.3579], ["O", 0.8381, 0.408, 0.9714], ["O", 0.6728, 0.8384, 0.8526], ["O", 0.3834, 0.6669, 0.0364], ["O", 0.0278, 0.3008, 0.04], ["O", 0.214, 0.1466, 0.1819], ["Hf", 0.1346, 0.9814, 0.1748], ["Hf", 0.1573, 0.4596, 0.3094], ["O", 0.6131, 0.1109, 0.5127], ["O", 0.6714, 0.1685, 0.9968], ["O", 0.2954, 0.1774, 0.4026], ["O", 0.5364, 0.6321, 0.8364], ["Hf", 0.3654, 0.2216, 0.2466], ["O", 0.7287, 0.5459, 0.7751], ["Hf", 0.8896, 0.1299, 0.6603], ["Hf", 0.4375, 0.082, 0.4674], ["Hf", 0.5618, 0.4473, 0.7767], ["Hf", 0.3899, 0.6721, 0.7367], ["O", 0.4879, 0.9215, 0.4947], ["O", 0.6878, 0.3609, 0.3994], ["O", 0.0786, 0.7541, 0.6483], ["O", 0.027, 0.0557, 0.3129], ["Hf", 0.9306, 0.8583, 0.5952], ["O", 0.2338, 0.956, 0.3273], ["O", 0.4055, 0.8146, 0.8581], ["Hf", 0.8517, 0.3949, 0.3241], ["Hf", 0.3749, 0.4147, 0.5423], ["O", 0.5114, 0.517, 0.1471]]}, "run_times": ["r²SCAN and HSE06 on the channel's crystal in our DFT code (4 atoms): 11 s on 16 vCPUs (Intel Xeon).", "melt, quench and vibrations of the glass with PET-MAD, 6 runs (116 atoms): 917 to 993 s each on 4 vCPUs (Intel Xeon).", "r²SCAN relaxation of the glass in our DFT code, 6 runs (116 atoms): 308 to 1,742 s each on 16 vCPUs (AMD EPYC, Intel Xeon).", "levels of the glass in our DFT code, once with HSE06 and twice with dielectric-dependent PBE0, 6 runs (116 atoms): 641 to 808 s each on 16 vCPUs (AMD EPYC).", "melt and quench of the insulator on the channel with PET-MAD, 10 runs (293 atoms): 1,202 to 4,118 s each on 16 vCPUs (AMD EPYC).", "r²SCAN relaxation of the stack in our DFT code, 10 runs (383 atoms): 450 to 1,464 s each on 16 vCPUs (AMD EPYC, Intel Xeon)."]}